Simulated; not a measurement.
{"formula": "NaCrO2", "space_group": "R-3m", "property": "altermagnetism and spin splitting", "method": {"name": "r²SCAN+U (U = 1 eV on Cr)", "program": "dft", "known_error": "Its classing of a given order agreed with a second analysis for all 137 antiferromagnets in our tests, so it is as sure as the calculated order and structure."}, "notes": ["These values belong to the calculated collinear order, which may well not be the real one, and another order would have others.", "The remaining notes are on the crystal's structure and ground state.", "In our tests on oxides, the gap in r²SCAN with a U missed measured ones by 0.5 eV on average, and was about as often too wide as too narrow.", "r²SCAN+U can choose the wrong magnetic order, or give one to a crystal that really has none."], "caution": "The crystal's structure or ground state is in some doubt; see the notes after the results.", "structure": {"cell": {"a": 2.977, "c": 15.889}, "sites": [["Na", "3a", 0, 0, 0], ["Cr", "3b", 0, 0, 0.5], ["O", "6c", 0, 0, 0.233]], "relaxed_in": "r²SCAN+U (U = 1 eV on Cr)", "starting_structure": "a calculated one from the Materials Project"}, "values": {"is_altermagnet": false, "largest_spin_moment_within_a_sphere_μB": 2.45}, "ground_state": {"method": "r²SCAN+U", "program": "dft", "energy_above_hull_meV_per_atom": 0, "magnetic_order": "antiferromagnetic"}, "notes_on_the_results": {"notes": ["In the calculated order, spins are opposed in 2/3 of the Cr–Cr pairs at 2.98 Å. The real crystal's pattern can be another.", "It isn't an altermagnet, since a translation takes one spin's atoms to the other's, which makes the two spins' bands the same at every k-point. None of the orders that were searched is one.", "The remaining notes are on the crystal's structure and ground state.", "A non-collinear magnetic order, of which none was calculated, is likely to be lower.", "In its magnetic order, a distortion strains the crystal by up to 0.3% and shifts atoms by up to 0.01 Å, which is averaged out in the structure that is given."]}}